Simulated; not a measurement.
{"formula": "Cs2GdYTe4", "space_group": "P-3m1", "property": "Mössbauer parameters", "of": {"nucleus": "155Gd"}, "method": {"name": "r²SCAN+rVV10", "program": "dft", "known_error": "In our tests its isomer shifts missed 17 measured ones by 0.02 mm/s on average, of a range of 0.7."}, "notes": ["The parameters are for atoms at rest. Velocities are for the γ ray of 86.5 keV. The coupling is eQVzz, for the ground level's tabulated quadrupole moment Q of +1270 mb (Stone, IAEA, INDC(NDS)-0833, 2021).", "The isomer shift is against a source in SmPd₃, from the density at the nucleus by a straight line that is fitted to the measured shifts of 17 sites. Thirteen of those sites are in closely related silicides, and none is in an oxide. In our tests on three metals, Vzz was 0.4 to 1.6 times the measured one.", "Spin–orbit coupling is left out, which can move the gradients at and beside Gd and Te. In our tests it moved some heavy elements' by next to nothing, and Bi's in Bi₂Se₃ by over half.", "The gradients are those of the magnetic state, whose order, uneven filling of the orbitals or slight distortion can give a site a gradient or an asymmetry that the structure's symmetry forbids.", "The remaining notes are on the crystal's structure and ground state.", "The gap in r²SCAN+rVV10 is typically 20 to 30% too narrow, by our tests.", "With spin–orbit coupling a gap in r²SCAN+rVV10 is usually too narrow, so it needn't be nearer the real one than the gap without.", "r²SCAN+rVV10 can choose the wrong magnetic order, or give one to a crystal that really has none."], "values": {"sites": {"Gd": {"isomer_shift_mm_per_s": 0.54, "quadrupole_coupling_mm_per_s": 0.34, "Vzz_1e21_V_per_m2": 0.77, "asymmetry": 0.05, "Vzz_axis": "along c"}}}, "structure": {"cell": {"a": 4.519, "c": 17.697}, "sites": [["Cs", "2d", "1/3", "2/3", 0.2508], ["Gd", "1a", 0, 0, 0], ["Y", "1b", 0, 0, 0.5], ["Te", "2d", "1/3", "2/3", 0.5956], ["Te", "2d", "1/3", "2/3", 0.9029]], "relaxed_in": "r²SCAN+rVV10", "starting_structure": "a calculated one from the Open Quantum Materials Database"}, "ground_state": {"method": "r²SCAN+rVV10", "program": "dft", "energy_above_hull_meV_per_atom": 0, "magnetic_order": "antiferromagnetic"}, "notes_on_the_results": {"notes": ["No hyperfine field is given, since in our tests at Eu and Gd its contact part was 3 to 8 times the whole measured field."]}, "run_times": {"this_property": ["r²SCAN+rVV10 single point with electric field gradients (16 atoms, 96 k-points, spin-polarised): 49 s on 16 vCPUs (Intel Xeon)."]}}